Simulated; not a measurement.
{"series": "Adatoms on monolayer SnS₂", "what_changes": "what is put in", "about": "These values are gathered from the members' own records, and the series may have further members that aren't given here. A pair of members is compared in the methods that have both. The methods disagree on it if two put it in opposite orders, each by more than any stated margin, and it's otherwise too close to tell if one is within that margin. Signs are counted likewise. A percentage is null where the mean size is within the margin. Agreement between methods doesn't show that they're right.", "quantities": [{"quantity": "the neutral defect's formation energy, with every element from its own phase, in eV", "methods_and_checks": ["Plane-wave DFT, of single defects or pairs in free-standing monolayers, in cells of 72 to 252 sites at Γ, with no spin–orbit coupling. Each charge's lowest shape and spin was searched for, and charged cells are corrected to a lone defect. HSE06, r²SCAN+rVV10 and rev-vdW-DF2 are relaxed on their own lattices. The screened hybrid, whose exact exchange follows the sheet's screening, is a single point on HSE06's structure. X_Y is X on a site of Y, v a vacancy, ad an adatom and i an interstitial. The levels missed their lab check, by about 15% of the gap against 12 that were measured on substrates, and ordered those no better than chance. HSE06's type of doping was right in 24 of 26 cases. No formation energy was checked against a measurement."], "members": [{"member": "H_ad", "HSE06": 0.93, "r²SCAN+rVV10": 0.88, "rev-vdW-DF2": 0.63}, {"member": "Li_ad", "note": "A carrier spreads over the cell, so this value depends on the cell's size. In r²SCAN+rVV10 it moves by +0.17 eV from Γ to the zone's boundary.", "HSE06": -1.01, "r²SCAN+rVV10": -1.24, "rev-vdW-DF2": -1.41}, {"member": "B_ad", "note": "At the charge 0, r²SCAN+rVV10 has another shape or spin than HSE06, and rev-vdW-DF2 starts from that. At the charge 0 the same atoms were 1.3 eV lower as another defect, in HSE06, which isn't counted.", "HSE06": 2.53, "r²SCAN+rVV10": 2.59, "rev-vdW-DF2": 2.08}, {"member": "C_ad", "note": "At the charge 0 the same atoms were 1.2 eV lower as another defect, in HSE06, which isn't counted.", "HSE06": 4.57, "r²SCAN+rVV10": 4.46, "rev-vdW-DF2": 4.01}, {"member": "N_ad", "note": "At the charge 0 the same atoms were 0.5 eV lower as another defect, in HSE06, which isn't counted.", "HSE06": 2.97, "r²SCAN+rVV10": 2.69, "rev-vdW-DF2": 2.49}, {"member": "O_ad", "note": "At the charge 0 the same atoms were 0.1 eV lower as another defect, in r²SCAN+rVV10, which isn't counted.", "HSE06": -0.58, "r²SCAN+rVV10": -0.75, "rev-vdW-DF2": -0.88}, {"member": "F_ad", "note": "At the charge 0 the same atoms were 0.7 eV lower as another defect, in HSE06, which isn't counted.", "HSE06": -0.51, "r²SCAN+rVV10": -0.76, "rev-vdW-DF2": -0.78}, {"member": "Na_ad", "note": "A carrier spreads over the cell, so this value depends on the cell's size. In r²SCAN+rVV10 it moves by +0.18 eV from Γ to the zone's boundary.", "HSE06": -1.06, "r²SCAN+rVV10": -1.37, "rev-vdW-DF2": -1.46}, {"member": "Mg_ad", "note": "At the charge 0 the adatom has sunk in and pushed the atom under it towards the other face, nearly as a split interstitial, so this isn't a plain adatom's value.", "HSE06": -0.54, "r²SCAN+rVV10": -0.6, "rev-vdW-DF2": -0.91}, {"member": "Al_ad", "note": "A carrier spreads over the cell, so this value depends on the cell's size. In r²SCAN+rVV10 it moves by +0.18 eV from Γ to the zone's boundary. At the charge 0 the adatom has sunk in and pushed the atom under it towards the other face, nearly as a split interstitial, so this isn't a plain adatom's value. At the charge 0 the same atoms were 1.3 eV lower as another defect, in HSE06, which isn't counted.", "HSE06": 0.17, "r²SCAN+rVV10": 0.04, "rev-vdW-DF2": -0.46}, {"member": "Si_ad", "note": "The defect overlaps its images, so this value depends on the cell's size. In r²SCAN+rVV10 it moves by +0.23 eV from Γ to the zone's boundary. At the charge 0, r²SCAN+rVV10 has another shape or spin than HSE06, and rev-vdW-DF2 starts from that. At the charge 0 the same atoms were 1.5 eV lower as another defect, in HSE06, which isn't counted.", "HSE06": 1.96, "r²SCAN+rVV10": 1.88, "rev-vdW-DF2": 1.12}, {"member": "P_ad", "note": "At the charge 0 the same atoms were 0.4 eV lower as another defect, in HSE06, which isn't counted.", "HSE06": 2.02, "r²SCAN+rVV10": 2.03, "rev-vdW-DF2": 1.74}, {"member": "S_ad", "HSE06": 0.92, "r²SCAN+rVV10": 0.95, "rev-vdW-DF2": 0.74}, {"member": "Cl_ad", "HSE06": 0.82, "r²SCAN+rVV10": 0.55, "rev-vdW-DF2": 0.45}, {"member": "K_ad", "note": "A carrier spreads over the cell, so this value depends on the cell's size. In r²SCAN+rVV10 it moves by +0.18 eV from Γ to the zone's boundary.", "HSE06": -1.62, "r²SCAN+rVV10": -1.99, "rev-vdW-DF2": -2.03}, {"member": "Ca_ad", "HSE06": -1.87, "r²SCAN+rVV10": -2.02, "rev-vdW-DF2": -2.24}, {"member": "V_ad", "note": "Its reservoir is a metal that HSE06 suits poorly. At the charge 0 the adatom has sunk in and pushed the atom under it towards the other face, nearly as a split interstitial, so this isn't a plain adatom's value.", "HSE06": -0.34, "r²SCAN+rVV10": 0.31, "rev-vdW-DF2": 0.35}, {"member": "Cr_ad", "note": "Its reservoir is a metal that HSE06 suits poorly. At the charge 0 the adatom has sunk in and pushed the atom under it towards the other face, nearly as a split interstitial, so this isn't a plain adatom's value.", "HSE06": 0.2, "r²SCAN+rVV10": 0.51, "rev-vdW-DF2": 0.64}, {"member": "Mn_ad", "note": "Its reservoir is a metal that HSE06 suits poorly. At the charge 0 the adatom has sunk in and pushed the atom under it towards the other face, nearly as a split interstitial, so this isn't a plain adatom's value.", "HSE06": -0.39, "r²SCAN+rVV10": -0.03, "rev-vdW-DF2": 0.43}, {"member": "Fe_ad", "note": "Its reservoir is a metal that HSE06 suits poorly. At the charge 0 the adatom has sunk in and pushed the atom under it towards the other face, nearly as a split interstitial, so this isn't a plain adatom's value.", "HSE06": 0.47, "r²SCAN+rVV10": 1.15, "rev-vdW-DF2": 1.0}, {"member": "Co_ad", "note": "Its reservoir is a metal that HSE06 suits poorly. At the charge 0 the adatom has sunk in and pushed the atom under it towards the other face, nearly as a split interstitial, so this isn't a plain adatom's value. At the charge 0, r²SCAN+rVV10 has another shape or spin than HSE06, and rev-vdW-DF2 starts from that.", "HSE06": 0.26, "r²SCAN+rVV10": 0.9, "rev-vdW-DF2": 0.63}, {"member": "Ni_ad", "note": "Its reservoir is a metal that HSE06 suits poorly. At the charge 0 the adatom has sunk in and pushed the atom under it towards the other face, nearly as a split interstitial, so this isn't a plain adatom's value.", "HSE06": 0.33, "r²SCAN+rVV10": 0.46, "rev-vdW-DF2": 0.21}, {"member": "Cu_ad", "note": "At the charge 0 the adatom has sunk in and pushed the atom under it towards the other face, nearly as a split interstitial, so this isn't a plain adatom's value.", "HSE06": 0.79, "r²SCAN+rVV10": 0.93, "rev-vdW-DF2": 0.64}, {"member": "Zn_ad", "note": "At the charge 0 the adatom has sunk in and pushed the atom under it towards the other face, nearly as a split interstitial, so this isn't a plain adatom's value.", "HSE06": 0.4, "r²SCAN+rVV10": 0.46, "rev-vdW-DF2": 0.13}, {"member": "Ga_ad", "note": "A carrier spreads over the cell, so this value depends on the cell's size. In r²SCAN+rVV10 it moves by +0.16 eV from Γ to the zone's boundary.", "HSE06": 0.67, "r²SCAN+rVV10": 0.69, "rev-vdW-DF2": 0.1}, {"member": "Ge_ad", "note": "The defect overlaps its images, so this value depends on the cell's size. In r²SCAN+rVV10 it moves by +0.22 eV from Γ to the zone's boundary. At the charge 0, r²SCAN+rVV10 has another shape or spin than HSE06, and rev-vdW-DF2 starts from that.", "HSE06": 1.35, "r²SCAN+rVV10": 1.39, "rev-vdW-DF2": 0.63}, {"member": "As_ad", "note": "In rev-vdW-DF2 a carrier spreads over the cell, unlike in HSE06.", "HSE06": 1.92, "r²SCAN+rVV10": 1.97, "rev-vdW-DF2": 1.36}, {"member": "Se_ad", "note": "At the charge 0, r²SCAN+rVV10 has another shape or spin than HSE06, and rev-vdW-DF2 starts from that.", "HSE06": 1.09, "r²SCAN+rVV10": 1.16, "rev-vdW-DF2": 1.0}, {"member": "Br_ad", "HSE06": 0.84, "r²SCAN+rVV10": 0.86, "rev-vdW-DF2": 0.78}, {"member": "Rb_ad", "note": "A carrier spreads over the cell, so this value depends on the cell's size. In r²SCAN+rVV10 it moves by +0.18 eV from Γ to the zone's boundary.", "HSE06": -1.76, "r²SCAN+rVV10": -2.13, "rev-vdW-DF2": -2.15}, {"member": "Y_ad", "note": "A carrier spreads over the cell, so this value depends on the cell's size. In r²SCAN+rVV10 it moves by +0.21 eV from Γ to the zone's boundary.", "HSE06": -1.63, "r²SCAN+rVV10": -1.75, "rev-vdW-DF2": -2.05}, {"member": "Zr_ad", "HSE06": -0.58, "r²SCAN+rVV10": -0.36, "rev-vdW-DF2": -0.78}, {"member": "Nb_ad", "note": "The defect overlaps its images, so this value depends on the cell's size. In r²SCAN+rVV10 it moves by +0.14 eV from Γ to the zone's boundary. At the charge 0 the adatom has sunk in and pushed the atom under it towards the other face, nearly as a split interstitial, so this isn't a plain adatom's value.", "HSE06": 1.16, "r²SCAN+rVV10": 1.23, "rev-vdW-DF2": 0.92}, {"member": "Mo_ad", "note": "At the charge 0 the adatom has sunk in and pushed the atom under it towards the other face, nearly as a split interstitial, so this isn't a plain adatom's value.", "HSE06": 1.99, "r²SCAN+rVV10": 2.1, "rev-vdW-DF2": 1.81}, {"member": "Ru_ad", "note": "Its reservoir is a metal that HSE06 suits poorly. At the charge 0 the adatom has sunk in and pushed the atom under it towards the other face, nearly as a split interstitial, so this isn't a plain adatom's value. At the charge 0, r²SCAN+rVV10 has another shape or spin than HSE06, and rev-vdW-DF2 starts from that.", "HSE06": 1.31, "r²SCAN+rVV10": 1.82, "rev-vdW-DF2": 1.44}, {"member": "Pd_ad", "note": "Its reservoir is a metal that HSE06 suits poorly. At the charge 0 the adatom has sunk in and pushed the atom under it towards the other face, nearly as a split interstitial, so this isn't a plain adatom's value.", "HSE06": 0.32, "r²SCAN+rVV10": 0.8, "rev-vdW-DF2": 0.58}, {"member": "Ag_ad", "note": "The defect overlaps its images, so this value depends on the cell's size. In r²SCAN+rVV10 it moves by +0.13 eV from Γ to the zone's boundary. In r²SCAN+rVV10 and rev-vdW-DF2 a carrier spreads over the cell, unlike in HSE06.", "HSE06": 1.18, "r²SCAN+rVV10": 1.38, "rev-vdW-DF2": 1.03}, {"member": "In_ad", "note": "A carrier spreads over the cell, so this value depends on the cell's size. In r²SCAN+rVV10 it moves by +0.16 eV from Γ to the zone's boundary.", "HSE06": 0.36, "r²SCAN+rVV10": 0.27, "rev-vdW-DF2": -0.13}, {"member": "Sn_ad", "note": "The defect overlaps its images, so this value depends on the cell's size. In r²SCAN+rVV10 it moves by +0.24 eV from Γ to the zone's boundary. At the charge 0, r²SCAN+rVV10 has another shape or spin than HSE06, and rev-vdW-DF2 starts from that.", "HSE06": 0.99, "r²SCAN+rVV10": 0.88, "rev-vdW-DF2": 0.2}, {"member": "Sb_ad", "note": "The defect overlaps its images, so this value depends on the cell's size. In r²SCAN+rVV10 it moves by +0.20 eV from Γ to the zone's boundary. In r²SCAN+rVV10 and rev-vdW-DF2 a carrier spreads over the cell, unlike in HSE06.", "HSE06": 1.89, "r²SCAN+rVV10": 1.81, "rev-vdW-DF2": 1.18}, {"member": "Te_ad", "HSE06": 1.37, "r²SCAN+rVV10": 1.36, "rev-vdW-DF2": 1.15}, {"member": "I_ad", "note": "At the charge 0, r²SCAN+rVV10 has another shape or spin than HSE06, and rev-vdW-DF2 starts from that.", "HSE06": 0.93, "r²SCAN+rVV10": 0.99, "rev-vdW-DF2": 0.92}, {"member": "La_ad", "note": "A carrier spreads over the cell, so this value depends on the cell's size. In r²SCAN+rVV10 it moves by +0.22 eV from Γ to the zone's boundary.", "HSE06": -2.01, "r²SCAN+rVV10": -2.12, "rev-vdW-DF2": -2.38}, {"member": "Hf_ad", "note": "The defect overlaps its images, so this value depends on the cell's size. In r²SCAN+rVV10 it moves by +0.22 eV from Γ to the zone's boundary. At the charge 0 the adatom has sunk in and pushed the atom under it towards the other face, nearly as a split interstitial, so this isn't a plain adatom's value. In rev-vdW-DF2 a carrier spreads over the cell, unlike in HSE06. At the charge 0 the same atoms were 2.6 eV lower as another defect, in HSE06, which isn't counted.", "HSE06": 0.06, "r²SCAN+rVV10": -0.1, "rev-vdW-DF2": -0.7}, {"member": "Ta_ad", "note": "The defect overlaps its images, so this value depends on the cell's size. In r²SCAN+rVV10 it moves by +0.23 eV from Γ to the zone's boundary. At the charge 0 the adatom has sunk in and pushed the atom under it towards the other face, nearly as a split interstitial, so this isn't a plain adatom's value. At the charge 0, r²SCAN+rVV10 has another shape or spin than HSE06, and rev-vdW-DF2 starts from that. At the charge 0 the same atoms were 0.8 eV lower as another defect, in HSE06, which isn't counted.", "HSE06": 1.69, "r²SCAN+rVV10": 1.71, "rev-vdW-DF2": 0.87}, {"member": "W_ad", "note": "The defect overlaps its images, so this value depends on the cell's size. In r²SCAN+rVV10 it moves by +0.17 eV from Γ to the zone's boundary. At the charge 0 the adatom has sunk in and pushed the atom under it towards the other face, nearly as a split interstitial, so this isn't a plain adatom's value. At the charge 0, r²SCAN+rVV10 has another shape or spin than HSE06, and rev-vdW-DF2 starts from that. At the charge 0 the same atoms were 0.1 eV lower as another defect, in HSE06, which isn't counted.", "HSE06": 3.07, "r²SCAN+rVV10": 3.05, "rev-vdW-DF2": 2.34}, {"member": "Re_ad", "note": "Its reservoir is a metal that HSE06 suits poorly. At the charge 0 the adatom has sunk in and pushed the atom under it towards the other face, nearly as a split interstitial, so this isn't a plain adatom's value. At the charge 0 the same atoms were 0.7 eV lower as another defect, in HSE06, which isn't counted.", "HSE06": 3.17, "r²SCAN+rVV10": 3.13, "rev-vdW-DF2": 2.39}, {"member": "Pt_ad", "note": "Its reservoir is a metal that HSE06 suits poorly. At the charge 0 the adatom has sunk in and pushed the atom under it towards the other face, nearly as a split interstitial, so this isn't a plain adatom's value.", "HSE06": 0.68, "r²SCAN+rVV10": 1.09, "rev-vdW-DF2": 0.8}, {"member": "Au_ad", "HSE06": 1.65, "r²SCAN+rVV10": 1.83, "rev-vdW-DF2": 1.35}, {"member": "Pb_ad", "note": "The defect overlaps its images, so this value depends on the cell's size. In r²SCAN+rVV10 it moves by +0.24 eV from Γ to the zone's boundary. At the charge 0, r²SCAN+rVV10 has another shape or spin than HSE06, and rev-vdW-DF2 starts from that.", "HSE06": 0.67, "r²SCAN+rVV10": 0.62, "rev-vdW-DF2": 0.14}, {"member": "Bi_ad", "note": "A carrier spreads over the cell, so this value depends on the cell's size. In r²SCAN+rVV10 it moves by +0.18 eV from Γ to the zone's boundary.", "HSE06": 1.73, "r²SCAN+rVV10": 1.63, "rev-vdW-DF2": 1.04}], "agreement": {"margin": 0.1, "all methods": {"on_each_member's_sign": {"agree": 45, "disagree": 4, "too_close_to_tell": 2}, "on_each_pair's_order": {"agree": 1080, "disagree": 75, "too_close_to_tell": 120}}, "r²SCAN+rVV10 against HSE06": {"on_each_member's_sign": {"agree": 47, "disagree": 1, "too_close_to_tell": 3}, "on_each_pair's_order": {"agree": 1147, "disagree": 29, "too_close_to_tell": 99}, "mean_difference": 0.0355, "mean_absolute_difference_as_percent_of_the_mean_size": 14.6, "mean_absolute_difference_in_changes_between_members_as_percent_of_their_mean_size": 17.6}, "rev-vdW-DF2 against HSE06": {"on_each_member's_sign": {"agree": 45, "disagree": 4, "too_close_to_tell": 2}, "on_each_pair's_order": {"agree": 1097, "disagree": 68, "too_close_to_tell": 110}, "mean_difference": -0.286, "mean_absolute_difference_as_percent_of_the_mean_size": 33.6, "mean_absolute_difference_in_changes_between_members_as_percent_of_their_mean_size": 27.0}}}, {"quantity": "the (+1/0) level, in eV above the middle of each method's own gap", "methods_and_checks": ["Plane-wave DFT, of single defects or pairs in free-standing monolayers, in cells of 72 to 252 sites at Γ, with no spin–orbit coupling. Each charge's lowest shape and spin was searched for, and charged cells are corrected to a lone defect. HSE06, r²SCAN+rVV10 and rev-vdW-DF2 are relaxed on their own lattices. The screened hybrid, whose exact exchange follows the sheet's screening, is a single point on HSE06's structure. X_Y is X on a site of Y, v a vacancy, ad an adatom and i an interstitial. The levels missed their lab check, by about 15% of the gap against 12 that were measured on substrates, and ordered those no better than chance. HSE06's type of doping was right in 24 of 26 cases. No formation energy was checked against a measurement."], "members": [{"member": "H_ad", "note": "HSE06's gap is 2.52 eV.", "HSE06": 0.68, "screened hybrid": 0.67, "r²SCAN+rVV10": 0.52, "rev-vdW-DF2": 0.34}, {"member": "Li_ad", "note": "HSE06's gap is 2.52 eV. A carrier spreads over the cell, so this is a shallow, band-like level whose depth is mostly set by the cell's size, above all in the screened hybrid. In r²SCAN+rVV10 it moves by +0.17 eV from Γ to the zone's boundary.", "HSE06": 0.81, "screened hybrid": 0.88, "r²SCAN+rVV10": 0.57, "rev-vdW-DF2": 0.35}, {"member": "B_ad", "note": "HSE06's gap is 2.52 eV. The defect overlaps its images, so this value depends on the cell's size. In r²SCAN+rVV10 it moves by -0.13 eV from Γ to the zone's boundary. At the charge +1, r²SCAN+rVV10 has another shape or spin than HSE06, and rev-vdW-DF2 starts from that. At the charge 0, r²SCAN+rVV10 has another shape or spin than HSE06, and rev-vdW-DF2 starts from that. At the charge +1 the same atoms were 1.5 eV lower as another defect, in r²SCAN+rVV10's rough search, which isn't counted. At the charge 0 the same atoms were 1.3 eV lower as another defect, in HSE06, which isn't counted.", "HSE06": 0.6, "screened hybrid": 0.47, "r²SCAN+rVV10": 0.56, "rev-vdW-DF2": 0.77}, {"member": "C_ad", "note": "HSE06's gap is 2.52 eV. At the charge +1 the same atoms were 0.8 eV lower as another defect, in r²SCAN+rVV10's rough search, which isn't counted. At the charge 0 the same atoms were 1.2 eV lower as another defect, in HSE06, which isn't counted.", "HSE06": 0.2, "screened hybrid": 0.23, "r²SCAN+rVV10": 0.1}, {"member": "N_ad", "note": "HSE06's gap is 2.52 eV. At the charge +1 the same atoms were 0.8 eV lower as another defect, in r²SCAN+rVV10's rough search, which isn't counted. At the charge 0 the same atoms were 0.5 eV lower as another defect, in HSE06, which isn't counted.", "HSE06": -0.29, "screened hybrid": -0.39, "rev-vdW-DF2": -0.24}, {"member": "O_ad", "note": "HSE06's gap is 2.52 eV. In HSE06 and the screened hybrid the perfect sheet's own level for trapped holes is deeper than this one or within 0.2 eV of it, so in this step the defect holds them little better, if at all. At the charge +1, r²SCAN+rVV10 has another shape or spin than HSE06, and rev-vdW-DF2 starts from that. At the charge +1 the same atoms were 0.7 eV lower as another defect, in HSE06, which isn't counted. At the charge 0 the same atoms were 0.1 eV lower as another defect, in r²SCAN+rVV10, which isn't counted. In HSE06 the charge +1 is never the lowest (negative U).", "HSE06": -1.61, "screened hybrid": -1.73, "r²SCAN+rVV10": -0.96, "rev-vdW-DF2": -0.82}, {"member": "F_ad", "note": "HSE06's gap is 2.52 eV. At the charge +1 the same atoms were 1.1 eV lower as another defect, in r²SCAN+rVV10's rough search, which isn't counted. At the charge 0 the same atoms were 0.7 eV lower as another defect, in HSE06, which isn't counted. In HSE06 the charge 0 is never the lowest (negative U).", "HSE06": 0.31, "screened hybrid": 0.12, "r²SCAN+rVV10": 0.03, "rev-vdW-DF2": 0.12}, {"member": "Na_ad", "note": "HSE06's gap is 2.52 eV. A carrier spreads over the cell, so this is a shallow, band-like level whose depth is mostly set by the cell's size, above all in the screened hybrid. In r²SCAN+rVV10 it moves by +0.18 eV from Γ to the zone's boundary.", "HSE06": 0.84, "screened hybrid": 0.91, "r²SCAN+rVV10": 0.59, "rev-vdW-DF2": 0.37}, {"member": "Mg_ad", "note": "HSE06's gap is 2.52 eV. At the charge 0 the adatom has sunk in and pushed the atom under it towards the other face, nearly as a split interstitial, so this isn't a plain adatom's value.", "HSE06": 0.06, "screened hybrid": 0.09, "r²SCAN+rVV10": 0.0, "rev-vdW-DF2": -0.14}, {"member": "Al_ad", "note": "HSE06's gap is 2.52 eV. A carrier spreads over the cell, so this is a shallow, band-like level whose depth is mostly set by the cell's size, above all in the screened hybrid. In r²SCAN+rVV10 it moves by +0.17 eV from Γ to the zone's boundary. At the charges +1 and 0 the adatom has sunk in and pushed the atom under it towards the other face, nearly as a split interstitial, so this isn't a plain adatom's value. At the charge 0 the same atoms were 1.3 eV lower as another defect, in HSE06, which isn't counted.", "HSE06": 0.8, "screened hybrid": 0.86, "r²SCAN+rVV10": 0.55, "rev-vdW-DF2": 0.34}, {"member": "Si_ad", "note": "HSE06's gap is 2.52 eV. At the charge +1 the adatom has sunk in and pushed the atom under it towards the other face, nearly as a split interstitial, so this level may join two forms. At the charge 0, r²SCAN+rVV10 has another shape or spin than HSE06, and rev-vdW-DF2 starts from that. At the charge +1 the same atoms were 0.8 eV lower as another defect, in r²SCAN+rVV10's rough search, though against the neutral state the counted one then gained most of that in the main cell. At the charge 0 the same atoms were 1.5 eV lower as another defect, in HSE06, which isn't counted.", "HSE06": 0.51, "screened hybrid": 0.59, "r²SCAN+rVV10": 1.13, "rev-vdW-DF2": 0.86}, {"member": "P_ad", "note": "HSE06's gap is 2.52 eV. At the charge +1 the adatom has sunk in and pushed the atom under it towards the other face, nearly as a split interstitial, so this level may join two forms. At the charge 0 the same atoms were 0.4 eV lower as another defect, in HSE06, which isn't counted. In HSE06 the charge 0 is never the lowest (negative U).", "HSE06": 0.52, "screened hybrid": 0.4, "r²SCAN+rVV10": 0.31, "rev-vdW-DF2": 0.43}, {"member": "S_ad", "note": "HSE06's gap is 2.52 eV. In HSE06 the charge +1 is never the lowest (negative U).", "HSE06": -0.59, "screened hybrid": -0.61, "r²SCAN+rVV10": -0.65, "rev-vdW-DF2": -0.67}, {"member": "Cl_ad", "note": "HSE06's gap is 2.52 eV. In HSE06 the charge 0 is never the lowest (negative U).", "screened hybrid": 0.4, "r²SCAN+rVV10": 0.28, "rev-vdW-DF2": 0.29}, {"member": "K_ad", "note": "HSE06's gap is 2.52 eV. A carrier spreads over the cell, so this is a shallow, band-like level whose depth is mostly set by the cell's size, above all in the screened hybrid. In r²SCAN+rVV10 it moves by +0.18 eV from Γ to the zone's boundary.", "HSE06": 0.87, "screened hybrid": 0.93, "r²SCAN+rVV10": 0.62, "rev-vdW-DF2": 0.39}, {"member": "Ca_ad", "note": "HSE06's gap is 2.52 eV.", "HSE06": 0.19, "screened hybrid": 0.21, "r²SCAN+rVV10": 0.17, "rev-vdW-DF2": 0.05}, {"member": "V_ad", "note": "HSE06's gap is 2.52 eV. At the charges +1 and 0 the adatom has sunk in and pushed the atom under it towards the other face, nearly as a split interstitial, so this isn't a plain adatom's value.", "HSE06": 0.59, "screened hybrid": 0.57, "r²SCAN+rVV10": 0.43, "rev-vdW-DF2": 0.25}, {"member": "Cr_ad", "note": "HSE06's gap is 2.52 eV. At the charges +1 and 0 the adatom has sunk in and pushed the atom under it towards the other face, nearly as a split interstitial, so this isn't a plain adatom's value.", "HSE06": 0.08, "screened hybrid": 0.08, "r²SCAN+rVV10": 0.08, "rev-vdW-DF2": 0.08}, {"member": "Mn_ad", "note": "HSE06's gap is 2.52 eV. At the charges +1 and 0 the adatom has sunk in and pushed the atom under it towards the other face, nearly as a split interstitial, so this isn't a plain adatom's value.", "HSE06": 0.36, "r²SCAN+rVV10": 0.36, "rev-vdW-DF2": 0.27}, {"member": "Fe_ad", "note": "HSE06's gap is 2.52 eV. At the charges +1 and 0 the adatom has sunk in and pushed the atom under it towards the other face, nearly as a split interstitial, so this isn't a plain adatom's value.", "HSE06": 0.38, "screened hybrid": 0.43, "r²SCAN+rVV10": 0.38, "rev-vdW-DF2": 0.28}, {"member": "Co_ad", "note": "HSE06's gap is 2.52 eV. At the charges +1 and 0 the adatom has sunk in and pushed the atom under it towards the other face, nearly as a split interstitial, so this isn't a plain adatom's value. At the charge 0, r²SCAN+rVV10 has another shape or spin than HSE06, and rev-vdW-DF2 starts from that.", "HSE06": 0.43, "screened hybrid": 0.48, "r²SCAN+rVV10": 0.34, "rev-vdW-DF2": -0.01}, {"member": "Ni_ad", "note": "HSE06's gap is 2.52 eV. At the charges +1 and 0 the adatom has sunk in and pushed the atom under it towards the other face, nearly as a split interstitial, so this isn't a plain adatom's value.", "HSE06": 0.36, "screened hybrid": 0.25, "r²SCAN+rVV10": -0.1, "rev-vdW-DF2": -0.29}, {"member": "Cu_ad", "note": "HSE06's gap is 2.52 eV. At the charges +1 and 0 the adatom has sunk in and pushed the atom under it towards the other face, nearly as a split interstitial, so this isn't a plain adatom's value. At the charge +1, r²SCAN+rVV10 has another shape or spin than HSE06, and rev-vdW-DF2 starts from that.", "HSE06": 0.39, "screened hybrid": 0.37, "r²SCAN+rVV10": 0.24, "rev-vdW-DF2": 0.11}, {"member": "Zn_ad", "note": "HSE06's gap is 2.52 eV. At the charges +1 and 0 the adatom has sunk in and pushed the atom under it towards the other face, nearly as a split interstitial, so this isn't a plain adatom's value.", "HSE06": 0.06, "screened hybrid": 0.09, "r²SCAN+rVV10": -0.03, "rev-vdW-DF2": -0.16}, {"member": "Ga_ad", "note": "HSE06's gap is 2.52 eV. A carrier spreads over the cell, so this is a shallow, band-like level whose depth is mostly set by the cell's size, above all in the screened hybrid. In r²SCAN+rVV10 it moves by +0.16 eV from Γ to the zone's boundary.", "HSE06": 0.78, "screened hybrid": 0.83, "r²SCAN+rVV10": 0.54, "rev-vdW-DF2": 0.34}, {"member": "Ge_ad", "note": "HSE06's gap is 2.52 eV. The defect overlaps its images, so this value depends on the cell's size. In r²SCAN+rVV10 it moves by +0.14 eV from Γ to the zone's boundary. At the charge 0, r²SCAN+rVV10 has another shape or spin than HSE06, and rev-vdW-DF2 starts from that.", "HSE06": 0.38, "screened hybrid": 0.33, "r²SCAN+rVV10": 0.36, "rev-vdW-DF2": 0.18}, {"member": "As_ad", "note": "HSE06's gap is 2.52 eV. At the charge +1 the adatom has sunk in and pushed the atom under it towards the other face, nearly as a split interstitial, so this level may join two forms. In rev-vdW-DF2 a carrier spreads over the cell, unlike in HSE06.", "HSE06": 0.65, "screened hybrid": 0.55, "r²SCAN+rVV10": 0.53, "rev-vdW-DF2": 0.34}, {"member": "Se_ad", "note": "HSE06's gap is 2.52 eV. At the charge 0, r²SCAN+rVV10 has another shape or spin than HSE06, and rev-vdW-DF2 starts from that.", "HSE06": -0.33, "screened hybrid": -0.35, "rev-vdW-DF2": -0.45}, {"member": "Br_ad", "note": "HSE06's gap is 2.52 eV.", "HSE06": 0.35, "screened hybrid": 0.28, "r²SCAN+rVV10": 0.18, "rev-vdW-DF2": 0.22}, {"member": "Rb_ad", "note": "HSE06's gap is 2.52 eV. A carrier spreads over the cell, so this is a shallow, band-like level whose depth is mostly set by the cell's size, above all in the screened hybrid. In r²SCAN+rVV10 it moves by +0.18 eV from Γ to the zone's boundary.", "HSE06": 0.87, "screened hybrid": 0.94, "r²SCAN+rVV10": 0.63, "rev-vdW-DF2": 0.4}, {"member": "Y_ad", "note": "HSE06's gap is 2.52 eV. A carrier spreads over the cell, so this is a shallow, band-like level whose depth is mostly set by the cell's size, above all in the screened hybrid. In r²SCAN+rVV10 it moves by +0.18 eV from Γ to the zone's boundary.", "HSE06": 0.84, "screened hybrid": 0.9, "r²SCAN+rVV10": 0.59, "rev-vdW-DF2": 0.38}, {"member": "Zr_ad", "note": "HSE06's gap is 2.52 eV. In rev-vdW-DF2 a carrier spreads over the cell, unlike in HSE06.", "HSE06": 0.31, "screened hybrid": 0.32, "r²SCAN+rVV10": 0.46, "rev-vdW-DF2": 0.39}, {"member": "Nb_ad", "note": "HSE06's gap is 2.52 eV. At the charge 0 the adatom has sunk in and pushed the atom under it towards the other face, nearly as a split interstitial, so this isn't a plain adatom's value.", "HSE06": 0.73, "screened hybrid": 0.76, "r²SCAN+rVV10": 0.5, "rev-vdW-DF2": 0.31}, {"member": "Mo_ad", "note": "HSE06's gap is 2.52 eV. At the charges +1 and 0 the adatom has sunk in and pushed the atom under it towards the other face, nearly as a split interstitial, so this isn't a plain adatom's value.", "HSE06": 0.54, "screened hybrid": 0.55, "r²SCAN+rVV10": 0.38, "rev-vdW-DF2": 0.23}, {"member": "Ru_ad", "note": "HSE06's gap is 2.52 eV. At the charges +1 and 0 the adatom has sunk in and pushed the atom under it towards the other face, nearly as a split interstitial, so this isn't a plain adatom's value. At the charge 0, r²SCAN+rVV10 has another shape or spin than HSE06, and rev-vdW-DF2 starts from that.", "HSE06": 0.13, "screened hybrid": 0.1, "r²SCAN+rVV10": 0.05, "rev-vdW-DF2": -0.07}, {"member": "Pd_ad", "note": "HSE06's gap is 2.52 eV. At the charges +1 and 0 the adatom has sunk in and pushed the atom under it towards the other face, nearly as a split interstitial, so this isn't a plain adatom's value.", "HSE06": -0.36, "screened hybrid": -0.36, "r²SCAN+rVV10": -0.38, "rev-vdW-DF2": -0.37}, {"member": "Ag_ad", "note": "HSE06's gap is 2.52 eV. The defect overlaps its images, so this value depends on the cell's size. In r²SCAN+rVV10 it moves by +0.14 eV from Γ to the zone's boundary. In r²SCAN+rVV10, rev-vdW-DF2 and r²SCAN+rVV10 with spin–orbit coupling a carrier spreads over the cell, unlike in HSE06.", "HSE06": 0.74, "screened hybrid": 0.79, "r²SCAN+rVV10": 0.5, "rev-vdW-DF2": 0.28}, {"member": "In_ad", "note": "HSE06's gap is 2.52 eV. A carrier spreads over the cell, so this is a shallow, band-like level whose depth is mostly set by the cell's size, above all in the screened hybrid. In r²SCAN+rVV10 it moves by +0.16 eV from Γ to the zone's boundary.", "HSE06": 0.79, "screened hybrid": 0.85, "r²SCAN+rVV10": 0.55, "rev-vdW-DF2": 0.34}, {"member": "Sn_ad", "note": "HSE06's gap is 2.52 eV. The defect overlaps its images, so this value depends on the cell's size. In r²SCAN+rVV10 it moves by +0.15 eV from Γ to the zone's boundary. At the charge 0, r²SCAN+rVV10 has another shape or spin than HSE06, and rev-vdW-DF2 starts from that.", "HSE06": 0.48, "screened hybrid": 0.44, "r²SCAN+rVV10": 0.39, "rev-vdW-DF2": 0.19}, {"member": "Sb_ad", "note": "HSE06's gap is 2.52 eV. The defect overlaps its images, so this value depends on the cell's size. In r²SCAN+rVV10 it moves by +0.17 eV from Γ to the zone's boundary. In r²SCAN+rVV10, rev-vdW-DF2 and r²SCAN+rVV10 with spin–orbit coupling a carrier spreads over the cell, unlike in HSE06.", "HSE06": 0.78, "screened hybrid": 0.83, "r²SCAN+rVV10": 0.54, "rev-vdW-DF2": 0.34}, {"member": "Te_ad", "note": "HSE06's gap is 2.52 eV.", "HSE06": -0.04, "screened hybrid": -0.04, "r²SCAN+rVV10": -0.21, "rev-vdW-DF2": -0.3}, {"member": "I_ad", "note": "HSE06's gap is 2.52 eV. At the charge 0, r²SCAN+rVV10 has another shape or spin than HSE06, and rev-vdW-DF2 starts from that.", "HSE06": 0.31, "screened hybrid": 0.25, "r²SCAN+rVV10": 0.18, "rev-vdW-DF2": 0.25}, {"member": "La_ad", "note": "HSE06's gap is 2.52 eV. A carrier spreads over the cell, so this is a shallow, band-like level whose depth is mostly set by the cell's size, above all in the screened hybrid. In r²SCAN+rVV10 it moves by +0.18 eV from Γ to the zone's boundary.", "HSE06": 0.85, "screened hybrid": 0.92, "r²SCAN+rVV10": 0.61, "rev-vdW-DF2": 0.39}, {"member": "Hf_ad", "note": "HSE06's gap is 2.52 eV. The defect overlaps its images, so this value depends on the cell's size. In r²SCAN+rVV10 it moves by +0.13 eV from Γ to the zone's boundary. At the charges +1 and 0 the adatom has sunk in and pushed the atom under it towards the other face, nearly as a split interstitial, so this isn't a plain adatom's value. In rev-vdW-DF2 a carrier spreads over the cell, unlike in HSE06. At the charge 0 the same atoms were 2.6 eV lower as another defect, in HSE06, which isn't counted.", "HSE06": 0.67, "screened hybrid": 0.72, "r²SCAN+rVV10": 0.45, "rev-vdW-DF2": 0.25}, {"member": "Ta_ad", "note": "HSE06's gap is 2.52 eV. At the charges +1 and 0 the adatom has sunk in and pushed the atom under it towards the other face, nearly as a split interstitial, so this isn't a plain adatom's value. At the charge +1, r²SCAN+rVV10 has another shape or spin than HSE06, and rev-vdW-DF2 starts from that. At the charge 0, r²SCAN+rVV10 has another shape or spin than HSE06, and rev-vdW-DF2 starts from that. At the charge +1 the same atoms were 0.3 eV lower as another defect, in HSE06, which isn't counted. At the charge 0 the same atoms were 0.8 eV lower as another defect, in HSE06, which isn't counted.", "r²SCAN+rVV10": 0.34, "rev-vdW-DF2": 0.2}, {"member": "W_ad", "note": "HSE06's gap is 2.52 eV. The defect overlaps its images, so this value depends on the cell's size. In r²SCAN+rVV10 it moves by +0.13 eV from Γ to the zone's boundary. At the charges +1 and 0 the adatom has sunk in and pushed the atom under it towards the other face, nearly as a split interstitial, so this isn't a plain adatom's value. At the charge 0, r²SCAN+rVV10 has another shape or spin than HSE06, and rev-vdW-DF2 starts from that. At the charge 0 the same atoms were 0.1 eV lower as another defect, in HSE06, which isn't counted.", "HSE06": 0.54, "screened hybrid": 0.58, "r²SCAN+rVV10": 0.38, "rev-vdW-DF2": 0.15}, {"member": "Re_ad", "note": "HSE06's gap is 2.52 eV. At the charges +1 and 0 the adatom has sunk in and pushed the atom under it towards the other face, nearly as a split interstitial, so this isn't a plain adatom's value. At the charge +1, r²SCAN+rVV10 has another shape or spin than HSE06, and rev-vdW-DF2 starts from that. At the charge 0 the same atoms were 0.7 eV lower as another defect, in HSE06, which isn't counted.", "HSE06": 0.54, "screened hybrid": 0.6, "r²SCAN+rVV10": 0.33, "rev-vdW-DF2": 0.26}, {"member": "Pt_ad", "note": "HSE06's gap is 2.52 eV. At the charges +1 and 0 the adatom has sunk in and pushed the atom under it towards the other face, nearly as a split interstitial, so this isn't a plain adatom's value.", "HSE06": -0.16, "screened hybrid": -0.16, "r²SCAN+rVV10": -0.21, "rev-vdW-DF2": -0.25}, {"member": "Au_ad", "note": "HSE06's gap is 2.52 eV.", "HSE06": 0.57, "screened hybrid": 0.57, "r²SCAN+rVV10": 0.42, "rev-vdW-DF2": 0.26}, {"member": "Pb_ad", "note": "HSE06's gap is 2.52 eV. The defect overlaps its images, so this value depends on the cell's size. In r²SCAN+rVV10 it moves by +0.16 eV from Γ to the zone's boundary. At the charge 0, r²SCAN+rVV10 has another shape or spin than HSE06, and rev-vdW-DF2 starts from that.", "HSE06": 0.45, "r²SCAN+rVV10": 0.4, "rev-vdW-DF2": 0.2}, {"member": "Bi_ad", "note": "HSE06's gap is 2.52 eV. A carrier spreads over the cell, so this is a shallow, band-like level whose depth is mostly set by the cell's size, above all in the screened hybrid. In r²SCAN+rVV10 it moves by +0.16 eV from Γ to the zone's boundary.", "HSE06": 0.79, "screened hybrid": 0.85, "r²SCAN+rVV10": 0.56, "rev-vdW-DF2": 0.35}]}, {"quantity": "the (0/-1) level, in eV above the middle of each method's own gap", "methods_and_checks": ["Plane-wave DFT, of single defects or pairs in free-standing monolayers, in cells of 72 to 252 sites at Γ, with no spin–orbit coupling. Each charge's lowest shape and spin was searched for, and charged cells are corrected to a lone defect. HSE06, r²SCAN+rVV10 and rev-vdW-DF2 are relaxed on their own lattices. The screened hybrid, whose exact exchange follows the sheet's screening, is a single point on HSE06's structure. X_Y is X on a site of Y, v a vacancy, ad an adatom and i an interstitial. The levels missed their lab check, by about 15% of the gap against 12 that were measured on substrates, and ordered those no better than chance. HSE06's type of doping was right in 24 of 26 cases. No formation energy was checked against a measurement."], "members": [{"member": "H_ad", "note": "HSE06's gap is 2.52 eV.", "HSE06": 1.15, "screened hybrid": 1.21, "r²SCAN+rVV10": 1.07, "rev-vdW-DF2": 0.86}, {"member": "Li_ad", "note": "HSE06's gap is 2.52 eV. A carrier spreads over the cell at one of the two charges, so this value depends on the cell's size. In r²SCAN+rVV10 it moves by +0.20 eV from Γ to the zone's boundary. At the charge -1, r²SCAN+rVV10 has another shape or spin than HSE06, and rev-vdW-DF2 starts from that.", "HSE06": 1.31, "screened hybrid": 1.33, "r²SCAN+rVV10": 1.23}, {"member": "B_ad", "note": "HSE06's gap is 2.52 eV. At the charge 0, r²SCAN+rVV10 has another shape or spin than HSE06, and rev-vdW-DF2 starts from that. At the charge 0 the same atoms were 1.3 eV lower as another defect, in HSE06, which isn't counted. At the charge -1 the same atoms were 0.9 eV lower as another defect, in r²SCAN+rVV10's rough search, which isn't counted.", "HSE06": 0.92, "screened hybrid": 0.96, "r²SCAN+rVV10": 0.9, "rev-vdW-DF2": 0.72}, {"member": "C_ad", "note": "HSE06's gap is 2.52 eV. At the charge 0 the same atoms were 1.2 eV lower as another defect, in HSE06, which isn't counted. At the charge -1 the same atoms were 1.2 eV lower as another defect, in HSE06, which isn't counted.", "HSE06": 1.41, "screened hybrid": 1.36, "r²SCAN+rVV10": 1.2, "rev-vdW-DF2": 1.11}, {"member": "N_ad", "note": "HSE06's gap is 2.52 eV. At the charge 0 the same atoms were 0.5 eV lower as another defect, in HSE06, which isn't counted. At the charge -1 the same atoms were 0.7 eV lower as another defect, in r²SCAN+rVV10's rough search, which isn't counted.", "HSE06": 0.8, "screened hybrid": 0.82, "r²SCAN+rVV10": 0.69, "rev-vdW-DF2": 0.54}, {"member": "O_ad", "note": "No such level was found in or near the gap."}, {"member": "F_ad", "note": "HSE06's gap is 2.52 eV. At the charge 0 the same atoms were 0.7 eV lower as another defect, in HSE06, which isn't counted. In HSE06 the charge 0 is never the lowest (negative U).", "HSE06": 0.0, "screened hybrid": 0.09, "r²SCAN+rVV10": 0.13, "rev-vdW-DF2": 0.16}, {"member": "Na_ad", "note": "HSE06's gap is 2.52 eV. A carrier spreads over the cell at one of the two charges, so this value depends on the cell's size.", "HSE06": 1.42, "screened hybrid": 1.44}, {"member": "Mg_ad", "note": "No such level was found in or near the gap."}, {"member": "Al_ad", "note": "HSE06's gap is 2.52 eV. A carrier spreads over the cell at one of the two charges, so this value depends on the cell's size. At the charges 0 and -1 the adatom has sunk in and pushed the atom under it towards the other face, nearly as a split interstitial, so this isn't a plain adatom's value. At the charge 0 the same atoms were 1.3 eV lower as another defect, in HSE06, which isn't counted. At the charge -1 the same atoms were 0.7 eV lower as another defect, in r²SCAN+rVV10's rough search, which may be this same form.", "HSE06": 1.2, "screened hybrid": 1.21}, {"member": "Si_ad", "note": "HSE06's gap is 2.52 eV. The defect overlaps its images, so this value depends on the cell's size. In r²SCAN+rVV10 it moves by -0.16 eV from Γ to the zone's boundary. At the charge -1 the adatom has sunk in and pushed the atom under it towards the other face, nearly as a split interstitial, so this level may join two forms. At the charge 0, r²SCAN+rVV10 has another shape or spin than HSE06, and rev-vdW-DF2 starts from that. At the charge -1 the carrier is lower when spread over the cell in r²SCAN+rVV10, where a higher state that holds it is counted. At the charge 0 the same atoms were 1.5 eV lower as another defect, in HSE06, which isn't counted. At the charge -1 the same atoms were 1.0 eV lower as another defect, in r²SCAN+rVV10's rough search, which may be this same form.", "HSE06": 1.28, "screened hybrid": 1.37, "r²SCAN+rVV10": 1.57, "rev-vdW-DF2": 1.45}, {"member": "P_ad", "note": "HSE06's gap is 2.52 eV. At the charge 0 the same atoms were 0.4 eV lower as another defect, in HSE06, which isn't counted. At the charge -1 the same atoms were 0.5 eV lower as another defect, in r²SCAN+rVV10's rough search, which isn't counted. In HSE06 the charge 0 is never the lowest (negative U).", "HSE06": 0.43, "screened hybrid": 0.46, "r²SCAN+rVV10": 0.4, "rev-vdW-DF2": 0.34}, {"member": "S_ad", "note": "No such level was found in or near the gap."}, {"member": "Cl_ad", "note": "HSE06's gap is 2.52 eV. In HSE06 the charge 0 is never the lowest (negative U).", "HSE06": 0.29, "screened hybrid": 0.33, "r²SCAN+rVV10": 0.42, "rev-vdW-DF2": 0.5}, {"member": "K_ad", "note": "HSE06's gap is 2.52 eV. A carrier spreads over the cell at one of the two charges, so this value depends on the cell's size.", "HSE06": 1.48, "screened hybrid": 1.5}, {"member": "Ca_ad", "note": "No such level was found in or near the gap."}, {"member": "V_ad", "note": "HSE06's gap is 2.52 eV. The defect overlaps its images, so this value depends on the cell's size. In r²SCAN+rVV10 it moves by +0.20 eV from Γ to the zone's boundary. At the charges 0 and -1 the adatom has sunk in and pushed the atom under it towards the other face, nearly as a split interstitial, so this isn't a plain adatom's value. At the charge -1, r²SCAN+rVV10 has another shape or spin than HSE06, and rev-vdW-DF2 starts from that.", "HSE06": 1.45, "screened hybrid": 1.55, "r²SCAN+rVV10": 1.14, "rev-vdW-DF2": 0.91}, {"member": "Cr_ad", "note": "No such level was found in or near the gap."}, {"member": "Mn_ad", "note": "No such level was found in or near the gap."}, {"member": "Fe_ad", "note": "No such level was found in or near the gap."}, {"member": "Co_ad", "note": "No such level was found in or near the gap."}, {"member": "Ni_ad", "note": "HSE06's gap is 2.52 eV. At the charges 0 and -1 the adatom has sunk in and pushed the atom under it towards the other face, nearly as a split interstitial, so this isn't a plain adatom's value.", "HSE06": 1.43, "screened hybrid": 1.53}, {"member": "Cu_ad", "note": "HSE06's gap is 2.52 eV. The defect overlaps its images, so this value depends on the cell's size. In r²SCAN+rVV10 it moves by +0.12 eV from Γ to the zone's boundary. At the charges 0 and -1 the adatom has sunk in and pushed the atom under it towards the other face, nearly as a split interstitial, so this isn't a plain adatom's value.", "HSE06": 1.17, "screened hybrid": 1.24, "r²SCAN+rVV10": 1.03, "rev-vdW-DF2": 0.8}, {"member": "Zn_ad", "note": "No such level was found in or near the gap."}, {"member": "Ga_ad", "note": "HSE06's gap is 2.52 eV. A carrier spreads over the cell at one of the two charges, so this value depends on the cell's size. At the charge -1 the carrier is lower when spread over the cell in HSE06, where a higher state that holds it is counted.", "HSE06": 1.47, "screened hybrid": 1.48}, {"member": "Ge_ad", "note": "No such level was found in or near the gap."}, {"member": "As_ad", "note": "HSE06's gap is 2.52 eV. In rev-vdW-DF2 a carrier spreads over the cell, unlike in HSE06.", "HSE06": 1.14, "screened hybrid": 1.18, "r²SCAN+rVV10": 0.96, "rev-vdW-DF2": 1.05}, {"member": "Se_ad", "note": "No such level was found in or near the gap."}, {"member": "Br_ad", "note": "HSE06's gap is 2.52 eV.", "HSE06": 1.08, "screened hybrid": 1.08, "r²SCAN+rVV10": 0.88, "rev-vdW-DF2": 0.72}, {"member": "Rb_ad", "note": "HSE06's gap is 2.52 eV. A carrier spreads over the cell at one of the two charges, so this value depends on the cell's size.", "HSE06": 1.51, "screened hybrid": 1.52}, {"member": "Y_ad", "note": "HSE06's gap is 2.52 eV. A carrier spreads over the cell at one of the two charges, so this value depends on the cell's size. In r²SCAN+rVV10 it moves by -0.15 eV from Γ to the zone's boundary. At the charge -1, r²SCAN+rVV10 has another shape or spin than HSE06, and rev-vdW-DF2 starts from that. At the charge -1 the carrier is lower when spread over the cell in r²SCAN+rVV10, where a higher state that holds it is counted.", "HSE06": 1.37, "screened hybrid": 1.37, "r²SCAN+rVV10": 1.69, "rev-vdW-DF2": 1.6}, {"member": "Zr_ad", "note": "HSE06's gap is 2.52 eV. In HSE06 the charge -1 is never the lowest (negative U).", "HSE06": 1.4, "screened hybrid": 1.38, "r²SCAN+rVV10": 1.22, "rev-vdW-DF2": 1.2}, {"member": "Nb_ad", "note": "HSE06's gap is 2.52 eV. The defect overlaps its images, so this value depends on the cell's size. In r²SCAN+rVV10 it moves by +0.19 eV from Γ to the zone's boundary. At the charges 0 and -1 the adatom has sunk in and pushed the atom under it towards the other face, nearly as a split interstitial, so this isn't a plain adatom's value. At the charge -1, r²SCAN+rVV10 has another shape or spin than HSE06, and rev-vdW-DF2 starts from that. At the charge -1 the same atoms were 0.2 eV lower as another defect, in r²SCAN+rVV10's rough search, which may be this same form.", "HSE06": 1.26, "screened hybrid": 1.29, "r²SCAN+rVV10": 1.14, "rev-vdW-DF2": 0.92}, {"member": "Mo_ad", "note": "HSE06's gap is 2.52 eV. The defect overlaps its images, so this value depends on the cell's size. In r²SCAN+rVV10 it moves by +0.17 eV from Γ to the zone's boundary. At the charges 0 and -1 the adatom has sunk in and pushed the atom under it towards the other face, nearly as a split interstitial, so this isn't a plain adatom's value. At the charge -1, r²SCAN+rVV10 has another shape or spin than HSE06, and rev-vdW-DF2 starts from that. At the charge -1 the carrier is lower when spread over the cell in HSE06, where a higher state that holds it is counted.", "HSE06": 1.54, "screened hybrid": 1.62, "r²SCAN+rVV10": 1.14, "rev-vdW-DF2": 0.88}, {"member": "Ru_ad", "note": "HSE06's gap is 2.52 eV. At the charges 0 and -1 the adatom has sunk in and pushed the atom under it towards the other face, nearly as a split interstitial, so this isn't a plain adatom's value. At the charge 0, r²SCAN+rVV10 has another shape or spin than HSE06, and rev-vdW-DF2 starts from that.", "HSE06": 1.42, "screened hybrid": 1.45, "r²SCAN+rVV10": 1.11, "rev-vdW-DF2": 0.93}, {"member": "Pd_ad", "note": "No such level was found in or near the gap."}, {"member": "Ag_ad", "note": "HSE06's gap is 2.52 eV. In r²SCAN+rVV10, rev-vdW-DF2 and r²SCAN+rVV10 with spin–orbit coupling a carrier spreads over the cell, unlike in HSE06.", "HSE06": 1.3, "screened hybrid": 1.25, "r²SCAN+rVV10": 1.22, "rev-vdW-DF2": 0.99}, {"member": "In_ad", "note": "HSE06's gap is 2.52 eV. A carrier spreads over the cell at one of the two charges, so this value depends on the cell's size. At the charge -1 the carrier is lower when spread over the cell in HSE06, where a higher state that holds it is counted.", "HSE06": 1.48, "screened hybrid": 1.49}, {"member": "Sn_ad", "note": "No such level was found in or near the gap."}, {"member": "Sb_ad", "note": "HSE06's gap is 2.52 eV. In r²SCAN+rVV10, rev-vdW-DF2 and r²SCAN+rVV10 with spin–orbit coupling a carrier spreads over the cell, unlike in HSE06. At the charge -1, r²SCAN+rVV10 has another shape or spin than HSE06, and rev-vdW-DF2 starts from that.", "HSE06": 1.29, "screened hybrid": 1.27, "r²SCAN+rVV10": 1.2, "rev-vdW-DF2": 1.01}, {"member": "Te_ad", "note": "No such level was found in or near the gap."}, {"member": "I_ad", "note": "HSE06's gap is 2.52 eV. At the charge 0, r²SCAN+rVV10 has another shape or spin than HSE06, and rev-vdW-DF2 starts from that.", "HSE06": 1.27, "screened hybrid": 1.3, "r²SCAN+rVV10": 1.06, "rev-vdW-DF2": 0.83}, {"member": "La_ad", "note": "HSE06's gap is 2.52 eV. A carrier spreads over the cell at one of the two charges, so this value depends on the cell's size.", "HSE06": 1.41, "screened hybrid": 1.41}, {"member": "Hf_ad", "note": "HSE06's gap is 2.52 eV. The defect overlaps its images, so this value depends on the cell's size. In r²SCAN+rVV10 it moves by -0.20 eV from Γ to the zone's boundary. At the charge 0 the adatom has sunk in and pushed the atom under it towards the other face, nearly as a split interstitial, so this level may join two forms. In rev-vdW-DF2 a carrier spreads over the cell, unlike in HSE06. At the charge -1 the carrier is lower when spread over the cell in r²SCAN+rVV10, where a higher state that holds it is counted. At the charge 0 the same atoms were 2.6 eV lower as another defect, in HSE06, which isn't counted.", "HSE06": 1.07, "screened hybrid": 0.98, "r²SCAN+rVV10": 1.26, "rev-vdW-DF2": 1.4}, {"member": "Ta_ad", "note": "HSE06's gap is 2.52 eV. At the charges 0 and -1 the adatom has sunk in and pushed the atom under it towards the other face, nearly as a split interstitial, so this isn't a plain adatom's value. At the charge 0, r²SCAN+rVV10 has another shape or spin than HSE06, and rev-vdW-DF2 starts from that. At the charge -1, r²SCAN+rVV10 has another shape or spin than HSE06, and rev-vdW-DF2 starts from that. At the charge 0 the same atoms were 0.8 eV lower as another defect, in HSE06, which isn't counted. At the charge -1 the same atoms were 0.5 eV lower as another defect, in HSE06, which isn't counted.", "HSE06": 1.39, "screened hybrid": 1.47, "r²SCAN+rVV10": 1.23, "rev-vdW-DF2": 1.08}, {"member": "W_ad", "note": "HSE06's gap is 2.52 eV. The defect overlaps its images, so this value depends on the cell's size. In r²SCAN+rVV10 it moves by +0.14 eV from Γ to the zone's boundary. At the charges 0 and -1 the adatom has sunk in and pushed the atom under it towards the other face, nearly as a split interstitial, so this isn't a plain adatom's value. At the charge 0, r²SCAN+rVV10 has another shape or spin than HSE06, and rev-vdW-DF2 starts from that. At the charge -1, r²SCAN+rVV10 has another shape or spin than HSE06, and rev-vdW-DF2 starts from that. At the charge 0 the same atoms were 0.1 eV lower as another defect, in HSE06, which isn't counted.", "HSE06": 1.22, "screened hybrid": 1.29, "r²SCAN+rVV10": 1.09, "rev-vdW-DF2": 0.94}, {"member": "Re_ad", "note": "HSE06's gap is 2.52 eV. At the charges 0 and -1 the adatom has sunk in and pushed the atom under it towards the other face, nearly as a split interstitial, so this isn't a plain adatom's value. At the charge -1, r²SCAN+rVV10 has another shape or spin than HSE06, and rev-vdW-DF2 starts from that. At the charge 0 the same atoms were 0.7 eV lower as another defect, in HSE06, which isn't counted.", "HSE06": 1.15, "screened hybrid": 1.2, "r²SCAN+rVV10": 1.06, "rev-vdW-DF2": 0.89}, {"member": "Pt_ad", "note": "No such level was found in or near the gap."}, {"member": "Au_ad", "note": "HSE06's gap is 2.52 eV. The defect overlaps its images, so this value depends on the cell's size. In r²SCAN+rVV10 it moves by +0.14 eV from Γ to the zone's boundary.", "HSE06": 1.22, "screened hybrid": 1.28, "r²SCAN+rVV10": 1.08, "rev-vdW-DF2": 0.86}, {"member": "Pb_ad", "note": "No such level was found in or near the gap."}, {"member": "Bi_ad", "note": "HSE06's gap is 2.52 eV. A carrier spreads over the cell at one of the two charges, so this value depends on the cell's size. In r²SCAN+rVV10 it moves by +0.07 eV from Γ to the zone's boundary. At the charge -1, r²SCAN+rVV10 has another shape or spin than HSE06, and rev-vdW-DF2 starts from that. At the charge -1 the carrier is lower when spread over the cell in r²SCAN+rVV10, where a higher state that holds it is counted.", "HSE06": 1.3, "screened hybrid": 1.3, "r²SCAN+rVV10": 1.31, "rev-vdW-DF2": 1.11}], "agreement": {"margin": 0.1, "all methods": {"on_each_member's_sign": {"agree": 34, "disagree": 0, "too_close_to_tell": 1}, "on_each_pair's_order": {"agree": 321, "disagree": 47, "too_close_to_tell": 227}}, "screened hybrid against HSE06": {"on_each_member's_sign": {"agree": 34, "disagree": 0, "too_close_to_tell": 1}, "on_each_pair's_order": {"agree": 391, "disagree": 0, "too_close_to_tell": 204}, "mean_difference": 0.028, "mean_absolute_difference_as_percent_of_the_mean_size": 3.4, "mean_absolute_difference_in_changes_between_members_as_percent_of_their_mean_size": 14.9}, "r²SCAN+rVV10 against HSE06": {"on_each_member's_sign": {"agree": 26, "disagree": 0, "too_close_to_tell": 1}, "on_each_pair's_order": {"agree": 189, "disagree": 20, "too_close_to_tell": 142}, "mean_difference": -0.0815, "mean_absolute_difference_as_percent_of_the_mean_size": 14.2, "mean_absolute_difference_in_changes_between_members_as_percent_of_their_mean_size": 52.8}, "rev-vdW-DF2 against HSE06": {"on_each_member's_sign": {"agree": 25, "disagree": 0, "too_close_to_tell": 1}, "on_each_pair's_order": {"agree": 172, "disagree": 34, "too_close_to_tell": 119}, "mean_difference": -0.212, "mean_absolute_difference_as_percent_of_the_mean_size": 26.3, "mean_absolute_difference_in_changes_between_members_as_percent_of_their_mean_size": 74.7}}}]}